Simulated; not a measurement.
{"formula": "La3Ir2Si4", "space_group": "C2/m", "property": "relaxed structure and formation energy", "method": {"name": "r²SCAN", "program": "dft", "known_error": "On alloys and other crystals with few anions or none in our tests, it missed measured formation enthalpies by 0.05 eV per atom and volumes by 1.5% on average. Its competing phases and elements may have used any of our builds. Put on one zero, their energies agreed within 0.13 meV per atom in nine of ten, but about one magnetic run in fifty ended in another state."}, "notes": ["A learned potential took the relaxation's first steps, and DFT finished it. No distortion of lower symmetry was looked for, except any that an order of spins or orbitals brings, so the crystal may be unstable against one.", "The values with spin–orbit coupling rest on a further run, with no atom moved. All the others leave it out.", "The hull is built from a list of measured and predicted phases of these elements, in the same method. Most of those were relaxed by a learned potential and then loosely by DFT, which in a few left the potential's cell as it was.", "In our tests the cohesive energies of 22 transition metals missed by 0.4 eV per atom on average, and a compound carries its elements' errors in proportion.", "The states at the Fermi level are averaged over about 0.1 eV.", "A label such as La1 counts that element's sites, in the structure's order.", "The formation energy is relative to double hcp La, fcc Ir and diamond Si."], "structure": {"cell": {"a": 11.719, "b": 4.186, "c": 8.243, "beta": 109.1}, "sites": [["La", "2a", 0, 0, 0], ["La", "4i", 0.398, 0, 0.3116], ["Ir", "4i", 0.2994, 0, 0.6415], ["Si", "4i", 0.1184, 0, 0.3957], ["Si", "4i", 0.2787, 0, 0.9234]], "relaxed_in": "r²SCAN", "before_relaxation": {"source": "a calculated one from the Alexandria database", "space_group": "C2/m", "cell": {"a": 11.676, "b": 4.192, "c": 8.277, "beta": 109.39}, "sites": [["La", "2a", 0, 0, 0], ["La", "4i", 0.3968, 0, 0.3115], ["Ir", "4i", 0.3008, 0, 0.6427], ["Si", "4i", 0.115, 0, 0.3966], ["Si", "4i", 0.2786, 0, 0.9244]]}}, "values": {"formation_energy_eV_per_atom": -0.956, "energy_above_hull_meV_per_atom": 72, "cohesive_energy_eV_per_atom": 5.92, "band_gap_eV": 0.0, "states_at_fermi_level_per_eV_per_atom": 0.36, "unenhanced_sommerfeld_coefficient_mJ_per_K2_per_mol_of_atoms": 0.84, "density_g_per_cm3": 7.94, "volume_Å3_per_atom": 21.23, "magnetic_order": "none", "formation_energy_with_spin_orbit_eV_per_atom": -0.95, "band_gap_with_spin_orbit_eV": 0.0, "states_at_fermi_level_with_spin_orbit_per_eV_per_atom": 0.36, "dimensions_of_bonding": 3, "is_polar": false, "nearest_neighbours_Å": {"Ir–Si": 2.37, "La–Si": 3.04}, "neighbours": {"La1": "8 Si (2 at 3.10, 4 at 3.23 and 2 at 3.52 Å), 4 Ir at 3.75 Å and 4 La at 3.80 Å", "La2": "8 Si at 3.04 to 3.56 Å, 4 Ir (2 at 3.23, 1 at 3.28 and 1 at 3.44 Å) and 3 La (1 at 3.24 and 2 at 3.80 Å)", "Ir": "4 Si (2 at 2.37 and 2 at 2.41 Å), 2 Ir at 3.07 Å and 4 La (2 at 3.23, 1 at 3.28 and 1 at 3.44 Å)", "Si1": "3 Ir (2 at 2.37 and 1 at 2.41 Å) and 6 La at 3.10 to 3.56 Å", "Si2": "1 Ir at 2.41 Å, 2 Si at 2.64 Å and 6 La at 3.04 to 3.52 Å"}, "lowest_mixture_of_other_formulas": [{"formula": "La2IrSi3", "space_group": "P6/mmm", "share_of_atoms": 0.667, "formation_energy_eV_per_atom": -0.992, "structure_is_by_analogy": true}, {"formula": "LaIrSi", "space_group": "P2_13", "share_of_atoms": 0.333, "formation_energy_eV_per_atom": -1.099, "structure_is_from": "the Materials Project"}], "energy_above_that_mixture_meV_per_atom": 72}, "notes_on_the_results": {"notes": ["Another structure of this formula, one from Alexandria in space group C2/m too but with its atoms arranged differently, lies 20 meV per atom below the crystal. That structure has a formation energy of −0.976 eV per atom and 22.0 Å³ per atom, and is listed with 9 atoms in its primitive cell. On its own mesh of k-points, that structure's gap is zero in r²SCAN.", "No lower state came from starting with parallel or opposed spins."]}, "run_times": {"relaxation_and_ground_state": ["The learned potential PET-MAD, first guess at the structure, which DFT may not use (9 atoms): 10 s on 4 vCPUs (Intel Xeon).", "r²SCAN single point, 5 runs (9 atoms): from 22 s (200 k-points, light settings) to 25 s (240 k-points, light settings) on 4 vCPUs (Intel Xeon), summing to 2.0 min.", "r²SCAN single point, 10 runs: from 5 s (9 atoms, 200 k-points, spin-polarised, light settings) to 34 s (18 atoms, 120 k-points, spin-polarised, light settings) on 16 vCPUs, summing to 2.7 min.", "r²SCAN relaxation (9 atoms, 240 k-points, 7 steps): 11 s on 16 vCPUs (AMD EPYC).", "r²SCAN single point with band energies (9 atoms, 240 k-points, bands at 314 k-points): 10 s on 16 vCPUs (AMD EPYC).", "r²SCAN single point with density of states (9 atoms, 135 k-points, 1,080-point k-mesh for the density of states): 17 s on 16 vCPUs (Intel Xeon).", "r²SCAN+SOC single point with density of states (9 atoms, 135 k-points, 1,080-point k-mesh for the density of states): 82 s on 16 vCPUs (Intel Xeon).", "Together these used 84 vCPU-minutes."]}}